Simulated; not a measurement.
{"formula": "BaSnP", "space_group": "P4/nmm", "property": "optical response and colour of a metal", "method": {"name": "r²SCAN+rVV10", "program": "dft", "known_error": "In our tests on 21 metals, its reflectance near 633 nm missed the measured one by 4 percentage points in the median, but by 19 to 28 in copper, TiN and AuAl₂, and in an earlier test by 38 in VN."}, "notes": ["The spectrum is that of independent particles, without local fields or spin–orbit coupling. The free electrons' damping isn't calculated, but taken as 0.1 eV. The transitions between bands are smeared by 0.1 eV, and their lifetimes, which would smooth peaks and dips, are left out.", "A reflectance is a flat surface's at normal incidence, and the colour is that of its mirror reflection in daylight. They and ε are means over polarisations. The film is free-standing and has that mean ε, and the sunlight is AM1.5G. The sphere is far smaller than the wavelength, and a value for a range is a mean over photon energy. The dip is the lowest clear local minimum from 390 to 750 nm, and its place is only rough.", "The lowest plasmon is taken as the first energy at which ε₁ rises through zero with an ε₂ under 2, or under 5 if that zero is sharp. The strongest peak of energy loss can lie far higher."], "values": {"unscreened_plasma_energy_of_free_electrons_eV": 3.77, "least_unscreened_plasma_energy_over_polarisations_eV": 1.87, "polarisation_of_plasmon_and_onset": "across c", "lowest_plasmon_eV": 1.12, "interband_onset_eV": null, "width_of_clear_window_above_plasmon_eV": 0.0, "reflectance_percent": {"450 nm": 26, "550 nm": 35, "633 nm": 40, "650 nm": 39}, "permittivity_at_633_nm": {"ε1": 4.0, "ε2": 11}, "dip_in_reflectance": {"wavelength_nm": 480, "reflectance_percent": 26}, "interband_ε2": {"0.5 eV": 1.4, "0.75 eV": 1.5, "1 eV": 2.4, "1.25 eV": 9.3, "1.5 eV": 8.4, "2 eV": 11, "3 eV": 5.8, "5 eV": 7.6}, "colour_CIELAB": {"L*": 66, "a*": 6, "b*": 13, "C*": 14}, "sunlight_absorbed_by_an_opaque_piece_percent": 58, "daylight_through_a_10_nm_film_percent": 48, "width_of_hyperbolic_range_eV": 0.57, "absorption_of_a_small_sphere_in_water_um2_per_um3": {"400 to 700 nm": 21, "700 to 1350 nm": 13}, "mean_interband_ε2_from_800_to_2500_nm": 4.8}, "structure": {"origin_choice": 2, "cell": {"a": 4.591, "c": 9.147}, "sites": [["Ba", "2c", 0.25, 0.25, 0.1751], ["Sn", "2c", 0.25, 0.25, 0.5563], ["P", "2c", 0.25, 0.25, 0.8236]], "relaxed_in": "r²SCAN+rVV10", "starting_structure": "a calculated one, made by putting other elements into a structure from the Materials Project or the Crystallography Open Database and relaxing it with the learned potential PET-OMat"}, "ground_state": {"method": "r²SCAN+rVV10", "program": "dft", "energy_above_hull_meV_per_atom": 26, "magnetic_order": "none"}, "notes_on_the_results": {"notes": ["The free electrons' plasma energy is 3.77 eV (4.4 across c and 1.9 along c). The plasmon is given for light polarised across c, where the crystal conducts best. With the transitions between bands, the lowest plasmon lies at 1.12 eV, where that polarisation's ε₁ rises through zero and ε₂, with the free electrons' part, is 4.5. With such a loss a zero counts only if its width is under a fifth of its energy, and this one's width is 0.20 eV, which depends on the assumed damping. By axis, the lowest plasmons are: 1.12 eV across c and none under 8 eV (a zero at 0.45 eV is too damped) along c.", "Up to 8 eV, the mean ε₂ of the transitions between bands has local peaks of 11 at 1.4 eV, 11 at 2.0 eV and 8.7 at 4.5 eV. For light polarised across c, the ε₂ of the transitions between bands is already over 1 at 0.3 eV, the lowest energy that is looked at, so no onset is given. But it falls under 1 higher up. Counting only energies below 5 eV, it stays there longest from 0.65 eV, and that stretch ends at 1.02 eV. It is over 1 at the plasmon, so no clear window, in which it would stay under 1, opens there.", "At 633 nm, depending on the polarisation, it reflects 38% across c and 45% along c, a contrast of 6 points by the unrounded values.", "Between 0.5 and 5 eV, a small sphere of it in water absorbs with its most prominent peak at 1.05 eV, where its cross-section for each volume is 25 μm² per μm³ and ε is −3.9 + 3.1i for the polarisation that absorbs most. By 5 eV that cross-section has risen further, to 44. The sphere's plasmon needs ε₁ near −3.5 and a small ε₂.", "From 0.49 eV to 1.06 eV the crystal is hyperbolic: ε₁ is negative for one polarisation and positive for another, and in both larger in size than ε₂. The loss matters least at 0.67 eV, where ε is −34 + 7.3i across c and 12 + 2.5i along c. Its lower end is set by the positive ε₁, and just beyond it ε is 2.4 + 3.2i along c. Its upper end is set by the negative ε₁, and just beyond it ε is −2.8 + 3.3i across c."]}, "run_times": {"this_property": ["r²SCAN+rVV10 single point with independent-particle optics (6 atoms, 294 k-points, 147-point k-mesh for the optics, 92 bands, k·p interpolation between the k-points): 40 s on 4 vCPUs (AMD EPYC)."]}}